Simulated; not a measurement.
{"material": "amorphous P₀.₇Sc₀.₃O₂.₂ on InGaP₂", "family": "amorphous insulators on silicon, germanium and other cubic channels", "design": {"channel": "InGaP2", "host": "P", "guest": "Sc", "share": 0.3, "nitrogen": 0}, "what": "one periodic stack of amorphous P₀.₇Sc₀.₃O₂.₂ and InGaP₂(001), with two interfaces", "formula": "Ga24In24Sc13O109P71", "method": "A stack is periodic, with two abrupt interfaces on InGaP₂(001), and has no native oxide, interlayer, hydrogen or fixed charge. Both of the channel's faces end in Ga and In. The insulator has just enough extra anions to take the electrons of the faces' cut bonds. The channel is an unstrained, ordered cell of eight atoms, and not a random alloy. The insulator was melted and quenched between the faces by the learned potential PET-MAD, with every mass set to 25 u, under restraints that keep the channel whole, its back bonds free of anions, the anions apart and the film unpolarised. Then r²SCAN relaxed it for up to about eight steps at one k-point, with the channel's inner planes held, and lined up the two sides by the potentials at their atoms. The insulator's edges are medians over 5 cells of the glass alone, which PET-MAD quenched and r²SCAN relaxed. They are from PBE0 with 1/ε∞ of exact exchange, in one snapshot of PET-MAD's zero-point and 300 K vibrations. The channel's edges are HSE06's at r²SCAN's lattice, with the valence edge raised as spin–orbit coupling raises r²SCAN's. The code is our DFT code, but for the channel's lattice and spin–orbit shift and the glass's ε∞, which are VASP's.", "check_against_measurements": {"summary": "This method failed its check, against internal photoemission from one group on 12 channels and photoemission from seven groups on silicon. Between channels, a change in the insulator's conduction edge over the channel's valence edge was 0.68 eV off (root mean square), where 0.5 was allowed and predicting no change gives 0.70. A change of insulator was 0.69 eV off for electrons, against 0.64, and 0.87 for holes, against 0.92. Without silica, both were about twice as far off as predicting no change. Against internal photoemission, the conduction edges of insulators other than silica lay 0.5 eV too low on silicon, on average, and 0.5 eV too high on germanium. Barriers for holes were 0.7 eV too high on average, and Al₂O₃'s and HfO₂'s on silicon 0.9 to 2.3 eV too high. Nine of the alloy channels weren't compared, SiGe among them. The channel's gap, which the barrier for electrons subtracts, is unchecked, as are the density, the permittivity and the bonds.", "properties": {}}, "caveats": ["The potential feels no long-range field, and it sets where the ions near the interface end up, and so the interface's dipole. Melting eight pairs again in r²SCAN moved their mean barriers by up to 0.7 eV, and the standard errors leave that out.", "A stack has a gap if r²SCAN gives it over 0.3 eV at its one k-point. The others are averaged in, and the mean is unsound if they are the majority.", "By our own rule, a cell is partly crystallised if its cations' strongest Bragg peak is over half a perfect crystal's. Glassy ones have 0.15 to 0.4 of it, and some lie between.", "The hybrid's gaps of these glasses can miss those of real films by about 2 eV either way. Silica's is 9.9 eV against a measured 8.9 (Afanas'ev and Stesmans, 2000)."], "this_stack": {"electron_barrier_ev": 3.195, "hole_barrier_ev": 4.14, "r2scan_gap_at_one_k_point_ev": 1.715}, "mean_of_all_stacks": {"electron_barrier_ev": 3.715, "hole_barrier_ev": 3.619, "percent_with_a_gap": 80.0}, "partly_crystallised": false, "strongest_bragg_peak_of_the_cations": 0.195, "mean_atom_of_the_channel_faces": {"bonds_to_insulator_anions": 2.375, "bonds_to_insulator_cations": 0.125, "bonds_along_the_face": 0.0, "share_with_under_four_bonds": 0.0}, "largest_force_left_ev_angstrom": 0.051, "quench_ps": 14.4, "structure_from_learned_potential": {"lattice_angstrom": [[11.355, 0.0, 0.0], [0.0, 11.355, 0.0], [0.0, 0.0, 34.27]], "sites_fractional": [["Ga", 0.9818, 0.0003, 0.4158], ["In", 0.27, 0.2756, 0.4187], ["Ga", 0.0288, 0.5157, 0.41], ["In", 0.2335, 0.7356, 0.4073], ["Ga", 0.4974, 0.9929, 0.4074], ["In", 0.696, 0.268, 0.4348], ["Ga", 0.4873, 0.4916, 0.4031], ["In", 0.7817, 0.786, 0.4294], ["P", 0.1178, 0.3653, 0.3719], ["P", 0.3834, 0.1316, 0.373], ["P", 0.1117, 0.8831, 0.3729], ["P", 0.3877, 0.6339, 0.3671], ["P", 0.6145, 0.3617, 0.3722], ["P", 0.8746, 0.1427, 0.3794], ["P", 0.6266, 0.8652, 0.3752], ["P", 0.8872, 0.6344, 0.3778], ["Ga", 0.9948, 0.2433, 0.333], ["In", 0.2507, 0.0021, 0.3316], ["Ga", 0.9978, 0.7504, 0.3325], ["In", 0.248, 0.4973, 0.3306], ["Ga", 0.4988, 0.2462, 0.33], ["In", 0.7558, 0.0063, 0.3347], ["Ga", 0.5086, 0.7563, 0.3301], ["In", 0.7565, 0.5026, 0.3348], ["P", 0.1144, 0.125, 0.2899], ["P", 0.3856, 0.375, 0.2899], ["P", 0.1144, 0.625, 0.2899], ["P", 0.3856, 0.875, 0.2899], ["P", 0.6144, 0.125, 0.2899], ["P", 0.8856, 0.375, 0.2899], ["P", 0.6144, 0.625, 0.2899], ["P", 0.8856, 0.875, 0.2899], ["Ga", 0.0, 0.0, 0.2485], ["In", 0.25, 0.25, 0.2485], ["Ga", 0.0, 0.5, 0.2485], ["In", 0.25, 0.75, 0.2485], ["Ga", 0.5, 0.0, 0.2485], ["In", 0.75, 0.25, 0.2485], ["Ga", 0.5, 0.5, 0.2485], ["In", 0.75, 0.75, 0.2485], ["P", 0.1144, 0.375, 0.2071], ["P", 0.3856, 0.125, 0.2071], ["P", 0.1144, 0.875, 0.2071], ["P", 0.3856, 0.625, 0.2071], ["P", 0.6144, 0.375, 0.2071], ["P", 0.8856, 0.125, 0.2071], ["P", 0.6144, 0.875, 0.2071], ["P", 0.8856, 0.625, 0.2071], ["Ga", 0.0, 0.25, 0.1657], ["In", 0.25, 0.0, 0.1657], ["Ga", 0.0, 0.75, 0.1657], ["In", 0.25, 0.5, 0.1657], ["Ga", 0.5, 0.25, 0.1657], ["In", 0.75, 0.0, 0.1657], ["Ga", 0.5, 0.75, 0.1657], ["In", 0.75, 0.5, 0.1657], ["P", 0.1144, 0.125, 0.1242], ["P", 0.3856, 0.375, 0.1242], ["P", 0.1144, 0.625, 0.1242], ["P", 0.3856, 0.875, 0.1242], ["P", 0.6144, 0.125, 0.1242], ["P", 0.8856, 0.375, 0.1242], ["P", 0.6144, 0.625, 0.1242], ["P", 0.8856, 0.875, 0.1242], ["Ga", 0.0034, 0.9909, 0.0838], ["In", 0.2565, 0.2434, 0.0844], ["Ga", 0.0003, 0.5051, 0.0847], ["In", 0.2497, 0.7538, 0.0805], ["Ga", 0.4936, 0.0003, 0.0832], ["In", 0.7473, 0.2519, 0.0847], ["Ga", 0.5034, 0.5003, 0.0839], ["In", 0.7536, 0.7486, 0.0823], ["P", 0.1228, 0.381, 0.0466], ["P", 0.3729, 0.1136, 0.0385], ["P", 0.1132, 0.8787, 0.0377], ["P", 0.3919, 0.6235, 0.0421], ["P", 0.6224, 0.3827, 0.043], ["P", 0.8808, 0.1148, 0.0471], ["P", 0.6124, 0.8775, 0.0437], ["P", 0.897, 0.6291, 0.0414], ["Ga", 0.0014, 0.2485, 0.016], ["In", 0.1942, 0.0374, 0.9918], ["Ga", 0.0209, 0.7324, 0.9911], ["In", 0.2771, 0.4745, 0.0047], ["Ga", 0.4955, 0.255, 0.0101], ["In", 0.7283, 0.0182, 0.0041], ["Ga", 0.5177, 0.7414, 0.0025], ["In", 0.7928, 0.4773, 0.0018], ["O", 0.5137, 0.9522, 0.5995], ["O", 0.2597, 0.505, 0.9432], ["O", 0.6143, 0.1598, 0.9814], ["O", 0.835, 0.4576, 0.8176], ["O", 0.9484, 0.5677, 0.7645], ["Sc", 0.9396, 0.2523, 0.9353], ["Sc", 0.7897, 0.705, 0.8665], ["O", 0.2117, 0.9424, 0.7719], ["O", 0.3236, 0.7712, 0.6819], ["P", 0.8472, 0.493, 0.6535], ["O", 0.5574, 0.3405, 0.5509], ["O", 0.0693, 0.1681, 0.9736], ["O", 0.477, 0.7234, 0.8429], ["Sc", 0.4723, 0.7643, 0.9037], ["O", 0.8834, 0.3712, 0.7449], ["O", 0.8155, 0.008, 0.6808], ["P", 0.9417, 0.5405, 0.8117], ["O", 0.0054, 0.4103, 0.9208], ["Sc", 0.0881, 0.5812, 0.6077], ["O", 0.043, 0.0033, 0.7327], ["O", 0.3801, 0.1254, 0.5447], ["O", 0.9048, 0.1659, 0.7248], ["O", 0.2518, 0.182, 0.831], ["O", 0.3018, 0.7289, 0.4724], ["O", 0.7815, 0.9403, 0.9526], ["O", 0.5594, 0.2939, 0.927], ["O", 0.0507, 0.1781, 0.7795], ["Sc", 0.9361, 0.3078, 0.816], ["P", 0.2558, 0.146, 0.5584], ["P", 0.0372, 0.1436, 0.7362], ["Sc", 0.4987, 0.9981, 0.544], ["O", 0.4154, 0.4605, 0.5107], ["P", 0.5692, 0.965, 0.6391], ["O", 0.7676, 0.2115, 0.9317], ["O", 0.2346, 0.2725, 0.6397], ["P", 0.5408, 0.3917, 0.5945], ["P", 0.8919, 0.9109, 0.9298], ["O", 0.8782, 0.5692, 0.8937], ["O", 0.6836, 0.885, 0.6373], ["O", 0.0046, 0.1424, 0.6388], ["O", 0.5591, 0.3111, 0.4794], ["O", 0.7719, 0.0573, 0.8571], ["O", 0.8262, 0.3604, 0.5602], ["O", 0.9341, 0.2095, 0.8681], ["O", 0.5677, 0.077, 0.4479], ["P", 0.937, 0.1154, 0.602], ["O", 0.5743, 0.5738, 0.4409], ["O", 0.9826, 0.4498, 0.458], ["O", 0.7383, 0.5449, 0.739], ["O", 0.2281, 0.9335, 0.4869], ["O", 0.6627, 0.6663, 0.9108], ["O", 0.5586, 0.914, 0.8101], ["O", 0.982, 0.1983, 0.569], ["O", 0.1299, 0.5209, 0.511], ["O", 0.925, 0.5611, 0.6261], ["O", 0.4137, 0.3336, 0.6059], ["O", 0.2411, 0.4753, 0.6067], ["O", 0.5147, 0.7567, 0.7244], ["O", 0.2534, 0.9694, 0.9399], ["P", 0.9528, 0.3394, 0.5595], ["O", 0.3875, 0.3417, 0.9811], ["O", 0.8942, 0.33, 0.9863], ["O", 0.8743, 0.8312, 0.8956], ["O", 0.6191, 0.3157, 0.6201], ["P", 0.1916, 0.068, 0.4794], ["P", 0.0151, 0.8765, 0.6154], ["O", 0.7708, 0.1273, 0.4659], ["O", 0.4135, 0.9365, 0.8889], ["P", 0.9772, 0.5415, 0.9204], ["O", 0.5974, 0.0798, 0.914], ["P", 0.1712, 0.9376, 0.7295], ["Sc", 0.4156, 0.3949, 0.9249], ["O", 0.3578, 0.3317, 0.8735], ["O", 0.7955, 0.2237, 0.7855], ["O", 0.8064, 0.1256, 0.6075], ["P", 0.5822, 0.798, 0.8313], ["P", 0.6733, 0.037, 0.475], ["O", 0.1636, 0.5849, 0.4311], ["O", 0.3872, 0.8966, 0.4368], ["O", 0.3206, 0.1349, 0.8989], ["O", 0.172, 0.6848, 0.9713], ["O", 0.5938, 0.0868, 0.6529], ["P", 0.2971, 0.9952, 0.8989], ["P", 0.2086, 0.6967, 0.6963], ["Sc", 0.7243, 0.2173, 0.6507], ["P", 0.3539, 0.2058, 0.8587], ["O", 0.7162, 0.4743, 0.9465], ["O", 0.2961, 0.6976, 0.908], ["P", 0.8999, 0.0754, 0.8648], ["O", 0.036, 0.4143, 0.583], ["O", 0.239, 0.2829, 0.5659], ["Sc", 0.6567, 0.6577, 0.6978], ["P", 0.5354, 0.4024, 0.51], ["O", 0.7565, 0.6523, 0.4721], ["P", 0.6843, 0.5429, 0.4654], ["O", 0.4274, 0.8729, 0.5105], ["O", 0.0766, 0.0736, 0.4582], ["O", 0.9189, 0.526, 0.6953], ["O", 0.6974, 0.9079, 0.4693], ["O", 0.6361, 0.0554, 0.5181], ["P", 0.0734, 0.4187, 0.4889], ["O", 0.2351, 0.6116, 0.7267], ["P", 0.7968, 0.8881, 0.6662], ["O", 0.7276, 0.548, 0.6588], ["Sc", 0.5878, 0.0232, 0.8577], ["O", 0.9548, 0.5923, 0.9617], ["Sc", 0.2824, 0.5232, 0.4743], ["O", 0.0081, 0.3296, 0.5164], ["O", 0.1437, 0.6624, 0.6596], ["O", 0.2924, 0.1341, 0.4619], ["O", 0.7735, 0.7894, 0.6951], ["P", 0.4603, 0.7744, 0.6846], ["O", 0.8454, 0.3603, 0.6527], ["O", 0.1692, 0.1143, 0.5233], ["O", 0.5039, 0.5446, 0.9336], ["O", 0.9835, 0.0158, 0.8371], ["O", 0.3676, 0.4269, 0.4324], ["O", 0.6264, 0.8494, 0.8733], ["O", 0.5415, 0.519, 0.5967], ["O", 0.1373, 0.8102, 0.7167], ["O", 0.9881, 0.8662, 0.9575], ["Sc", 0.1711, 0.106, 0.6536], ["P", 0.6363, 0.1879, 0.9355], ["Sc", 0.1523, 0.041, 0.8174], ["O", 0.689, 0.7258, 0.8179], ["O", 0.9341, 0.6602, 0.8293], ["O", 0.4712, 0.802, 0.9581], ["O", 0.0503, 0.7693, 0.5928], ["O", 0.1183, 0.1989, 0.7079], ["O", 0.7536, 0.4394, 0.4496], ["P", 0.8633, 0.5073, 0.7355], ["O", 0.0434, 0.4546, 0.8198], ["O", 0.6379, 0.6362, 0.9846], ["O", 0.5224, 0.6901, 0.6576], ["P", 0.3442, 0.8553, 0.4767], ["O", 0.2221, 0.0779, 0.5941], ["O", 0.2445, 0.0031, 0.7006], ["P", 0.211, 0.6297, 0.9318], ["O", 0.9305, 0.8752, 0.4412], ["O", 0.9349, 0.0361, 0.9099], ["P", 0.8075, 0.2495, 0.7426], ["O", 0.4702, 0.1571, 0.8448], ["O", 0.1823, 0.3555, 0.4715], ["O", 0.1023, 0.9292, 0.6431], ["O", 0.0959, 0.6071, 0.9064], ["P", 0.6329, 0.5785, 0.9429], ["O", 0.968, 0.9837, 0.5877], ["O", 0.4839, 0.9078, 0.6706], ["O", 0.7092, 0.253, 0.7144], ["O", 0.8971, 0.8389, 0.6383], ["O", 0.2043, 0.9707, 0.868], ["P", 0.2773, 0.3486, 0.6066], ["O", 0.6323, 0.5042, 0.5074]]}, "structure_after_r2scan": {"lattice_angstrom": [[11.355, 0.0, 0.0], [0.0, 11.355, 0.0], [0.0, 0.0, 34.27]], "sites_fractional": [["Ga", 0.9771, 0.0022, 0.4118], ["In", 0.2635, 0.28, 0.4176], ["Ga", 0.0207, 0.5181, 0.4072], ["In", 0.2284, 0.7389, 0.4052], ["Ga", 0.494, 0.0013, 0.4057], ["In", 0.6847, 0.2814, 0.4363], ["Ga", 0.4794, 0.4986, 0.4026], ["In", 0.7716, 0.7951, 0.4286], ["P", 0.1118, 0.3659, 0.3707], ["P", 0.3799, 0.1379, 0.3719], ["P", 0.1089, 0.886, 0.3708], ["P", 0.383, 0.6386, 0.3657], ["P", 0.6094, 0.3676, 0.3726], ["P", 0.8696, 0.1476, 0.3784], ["P", 0.6214, 0.869, 0.3748], ["P", 0.8808, 0.64, 0.377], ["Ga", 0.992, 0.242, 0.3321], ["In", 0.2518, 0.0033, 0.331], ["Ga", 0.9963, 0.75, 0.3317], ["In", 0.2463, 0.496, 0.3306], ["Ga", 0.4994, 0.2482, 0.3297], ["In", 0.7552, 0.0071, 0.3345], ["Ga", 0.5083, 0.7573, 0.3295], ["In", 0.7554, 0.5033, 0.3347], ["P", 0.1144, 0.125, 0.2899], ["P", 0.3856, 0.375, 0.2899], ["P", 0.1144, 0.625, 0.2899], ["P", 0.3856, 0.875, 0.2899], ["P", 0.6144, 0.125, 0.2899], ["P", 0.8856, 0.375, 0.2899], ["P", 0.6144, 0.625, 0.2899], ["P", 0.8856, 0.875, 0.2899], ["Ga", 0.0, 0.0, 0.2485], ["In", 0.25, 0.25, 0.2485], ["Ga", 0.0, 0.5, 0.2485], ["In", 0.25, 0.75, 0.2485], ["Ga", 0.5, 0.0, 0.2485], ["In", 0.75, 0.25, 0.2485], ["Ga", 0.5, 0.5, 0.2485], ["In", 0.75, 0.75, 0.2485], ["P", 0.1144, 0.375, 0.2071], ["P", 0.3856, 0.125, 0.2071], ["P", 0.1144, 0.875, 0.2071], ["P", 0.3856, 0.625, 0.2071], ["P", 0.6144, 0.375, 0.2071], ["P", 0.8856, 0.125, 0.2071], ["P", 0.6144, 0.875, 0.2071], ["P", 0.8856, 0.625, 0.2071], ["Ga", 0.0, 0.25, 0.1657], ["In", 0.25, 0.0, 0.1657], ["Ga", 0.0, 0.75, 0.1657], ["In", 0.25, 0.5, 0.1657], ["Ga", 0.5, 0.25, 0.1657], ["In", 0.75, 0.0, 0.1657], ["Ga", 0.5, 0.75, 0.1657], ["In", 0.75, 0.5, 0.1657], ["P", 0.1144, 0.125, 0.1242], ["P", 0.3856, 0.375, 0.1242], ["P", 0.1144, 0.625, 0.1242], ["P", 0.3856, 0.875, 0.1242], ["P", 0.6144, 0.125, 0.1242], ["P", 0.8856, 0.375, 0.1242], ["P", 0.6144, 0.625, 0.1242], ["P", 0.8856, 0.875, 0.1242], ["Ga", 0.0037, 0.9897, 0.0834], ["In", 0.2562, 0.2433, 0.0838], ["Ga", 0.001, 0.5039, 0.0842], ["In", 0.2493, 0.7531, 0.0804], ["Ga", 0.4941, 0.9995, 0.0828], ["In", 0.7479, 0.2506, 0.0844], ["Ga", 0.5037, 0.4994, 0.0836], ["In", 0.7537, 0.7483, 0.0821], ["P", 0.1223, 0.3794, 0.0447], ["P", 0.3711, 0.1107, 0.0373], ["P", 0.1107, 0.8748, 0.0363], ["P", 0.3911, 0.6215, 0.0411], ["P", 0.6211, 0.3799, 0.0419], ["P", 0.8803, 0.1126, 0.0457], ["P", 0.6123, 0.8764, 0.0423], ["P", 0.8951, 0.6258, 0.0402], ["Ga", 0.0018, 0.2453, 0.014], ["In", 0.193, 0.0332, 0.9904], ["Ga", 0.018, 0.7267, 0.9902], ["In", 0.2777, 0.4721, 0.0028], ["Ga", 0.4936, 0.252, 0.0088], ["In", 0.7276, 0.0178, 0.0021], ["Ga", 0.5164, 0.7394, 0.0014], ["In", 0.7903, 0.4727, 0.0002], ["O", 0.4831, 0.9649, 0.5986], ["O", 0.2566, 0.4988, 0.9406], ["O", 0.612, 0.1594, 0.979], ["O", 0.8208, 0.4543, 0.8146], ["O", 0.9246, 0.5687, 0.7606], ["Sc", 0.9369, 0.2464, 0.9344], ["Sc", 0.7829, 0.6974, 0.8655], ["O", 0.1968, 0.9433, 0.7671], ["O", 0.298, 0.7762, 0.671], ["P", 0.8165, 0.5043, 0.6507], ["O", 0.5374, 0.3561, 0.5509], ["O", 0.0676, 0.1639, 0.971], ["O", 0.4699, 0.715, 0.8413], ["Sc", 0.4663, 0.7551, 0.9029], ["O", 0.8606, 0.3743, 0.7384], ["O", 0.7933, 0.0108, 0.6793], ["P", 0.927, 0.5368, 0.8079], ["O", 0.0021, 0.4027, 0.9172], ["Sc", 0.0544, 0.5876, 0.6031], ["O", 0.0242, 0.0037, 0.7291], ["O", 0.3561, 0.1311, 0.5435], ["O", 0.8862, 0.1676, 0.7224], ["O", 0.2448, 0.1749, 0.8285], ["O", 0.2938, 0.7371, 0.469], ["O", 0.7784, 0.933, 0.9511], ["O", 0.5564, 0.289, 0.9227], ["O", 0.0325, 0.1768, 0.7773], ["Sc", 0.9231, 0.3028, 0.8148], ["P", 0.2303, 0.1498, 0.5561], ["P", 0.0182, 0.144, 0.7342], ["Sc", 0.4806, 0.009, 0.5426], ["O", 0.3995, 0.475, 0.5094], ["P", 0.5417, 0.9777, 0.6377], ["O", 0.7642, 0.2058, 0.9284], ["O", 0.2028, 0.2781, 0.6366], ["P", 0.5059, 0.4051, 0.5938], ["P", 0.8881, 0.9027, 0.9281], ["O", 0.8762, 0.5621, 0.8907], ["O", 0.6572, 0.901, 0.6341], ["O", 0.977, 0.1522, 0.6358], ["O", 0.544, 0.3255, 0.4793], ["O", 0.7666, 0.0481, 0.8544], ["O", 0.7986, 0.362, 0.5504], ["O", 0.9275, 0.2016, 0.8656], ["O", 0.5672, 0.0932, 0.4439], ["P", 0.9057, 0.1245, 0.6001], ["O", 0.5614, 0.5865, 0.4401], ["O", 0.9712, 0.4489, 0.4543], ["O", 0.7121, 0.5457, 0.7361], ["O", 0.2158, 0.9388, 0.4825], ["O", 0.6583, 0.6584, 0.9089], ["O", 0.5525, 0.9044, 0.8085], ["O", 0.9516, 0.2022, 0.5657], ["O", 0.1105, 0.526, 0.5084], ["O", 0.8915, 0.5715, 0.6223], ["O", 0.382, 0.3378, 0.6018], ["O", 0.2081, 0.4797, 0.6024], ["O", 0.474, 0.7546, 0.72], ["O", 0.2465, 0.9626, 0.9375], ["P", 0.9248, 0.342, 0.5542], ["O", 0.3869, 0.3377, 0.9786], ["O", 0.892, 0.3252, 0.984], ["O", 0.8686, 0.8241, 0.8936], ["O", 0.586, 0.3355, 0.6208], ["P", 0.1807, 0.0738, 0.4763], ["P", 0.9804, 0.8826, 0.613], ["O", 0.7626, 0.1451, 0.4679], ["O", 0.4102, 0.9298, 0.8874], ["P", 0.9736, 0.5338, 0.9183], ["O", 0.5933, 0.0747, 0.9123], ["P", 0.1524, 0.9393, 0.7254], ["Sc", 0.4122, 0.3888, 0.9229], ["O", 0.3528, 0.3242, 0.8708], ["O", 0.7805, 0.2285, 0.7831], ["O", 0.7756, 0.141, 0.6059], ["P", 0.5754, 0.7891, 0.8302], ["P", 0.6655, 0.0523, 0.474], ["O", 0.1536, 0.59, 0.4283], ["O", 0.3823, 0.9059, 0.4348], ["O", 0.3143, 0.1273, 0.8963], ["O", 0.1678, 0.6773, 0.9694], ["O", 0.5649, 0.1001, 0.6512], ["P", 0.293, 0.9874, 0.8971], ["P", 0.1874, 0.7014, 0.6893], ["Sc", 0.6932, 0.2318, 0.6492], ["P", 0.3477, 0.1983, 0.8565], ["O", 0.7109, 0.468, 0.9449], ["O", 0.2901, 0.6927, 0.9059], ["P", 0.8939, 0.0672, 0.8631], ["O", 0.0004, 0.4207, 0.5792], ["O", 0.2086, 0.2864, 0.5628], ["Sc", 0.6232, 0.6603, 0.6969], ["P", 0.5191, 0.4168, 0.5098], ["O", 0.7411, 0.667, 0.4723], ["P", 0.6697, 0.5571, 0.4656], ["O", 0.4144, 0.8843, 0.5085], ["O", 0.0705, 0.082, 0.4528], ["O", 0.8894, 0.5371, 0.6916], ["O", 0.6938, 0.9249, 0.4677], ["O", 0.6154, 0.0676, 0.5158], ["P", 0.0591, 0.4213, 0.4864], ["O", 0.2247, 0.6133, 0.7174], ["P", 0.767, 0.8933, 0.6642], ["O", 0.696, 0.5574, 0.6559], ["Sc", 0.5805, 0.0148, 0.8569], ["O", 0.9502, 0.5836, 0.9594], ["Sc", 0.267, 0.5293, 0.4721], ["O", 0.993, 0.3308, 0.5132], ["O", 0.1135, 0.6687, 0.6543], ["O", 0.2846, 0.1406, 0.4612], ["O", 0.7354, 0.7941, 0.692], ["P", 0.4332, 0.782, 0.6791], ["O", 0.8157, 0.3716, 0.6491], ["O", 0.149, 0.1161, 0.52], ["O", 0.4987, 0.5406, 0.9321], ["O", 0.9781, 0.0089, 0.835], ["O", 0.3562, 0.4344, 0.4305], ["O", 0.6208, 0.8407, 0.8716], ["O", 0.4958, 0.5321, 0.5956], ["O", 0.1198, 0.8114, 0.7121], ["O", 0.9861, 0.8582, 0.9548], ["Sc", 0.1427, 0.1096, 0.6507], ["P", 0.633, 0.1841, 0.9332], ["Sc", 0.1461, 0.0334, 0.8162], ["O", 0.6812, 0.7161, 0.8163], ["O", 0.9248, 0.6559, 0.8257], ["O", 0.4674, 0.7969, 0.9566], ["O", 0.0156, 0.7784, 0.5888], ["O", 0.0976, 0.1995, 0.7053], ["O", 0.74, 0.4547, 0.4497], ["P", 0.8377, 0.5103, 0.7323], ["O", 0.0294, 0.4496, 0.8126], ["O", 0.6351, 0.6323, 0.9828], ["O", 0.5054, 0.7067, 0.6521], ["P", 0.3348, 0.8639, 0.4739], ["O", 0.1934, 0.0815, 0.5913], ["O", 0.223, 0.0035, 0.6954], ["P", 0.2065, 0.6231, 0.93], ["O", 0.9244, 0.8781, 0.4375], ["O", 0.9305, 0.0276, 0.9076], ["P", 0.789, 0.2513, 0.7401], ["O", 0.4625, 0.1474, 0.8418], ["O", 0.1708, 0.361, 0.4699], ["O", 0.0683, 0.9357, 0.6402], ["O", 0.0919, 0.6007, 0.9042], ["P", 0.6283, 0.5726, 0.9418], ["O", 0.93, 0.9909, 0.5863], ["O", 0.46, 0.9183, 0.6696], ["O", 0.6885, 0.251, 0.7125], ["O", 0.8652, 0.8399, 0.6362], ["O", 0.2036, 0.9611, 0.865], ["P", 0.2454, 0.3535, 0.6035], ["O", 0.6161, 0.5184, 0.5074]]}, "definitions": "The barrier for holes is the channel's valence edge less the insulator's, and that for electrons is the insulator's conduction edge less the channel's. By our own rule, the glass's valence edge passes over one filled level for every 20 anions, which in oxides usually puts it 0.2 to 0.7 eV under the highest, and with nitrogen can put it further. Its conduction edge passes over up to as many empty levels that are spread over fewer than ten atoms.", "run_times": ["r²SCAN and HSE06 on the channel's crystal in our DFT code (8 atoms): 85 s on 16 vCPUs (Intel Xeon).", "melt, quench and vibrations of the glass with PET-MAD, 6 runs (109 atoms): 4,209 to 4,578 s each on 4 vCPUs (AMD EPYC).", "r²SCAN relaxation of the glass in our DFT code, 5 runs (109 atoms): 296 to 672 s each on 16 vCPUs (AMD EPYC, Intel Xeon).", "levels of the glass in our DFT code, once with HSE06 and twice with dielectric-dependent PBE0, 5 runs (109 atoms): 243 to 1,082 s each on 16 vCPUs (AMD EPYC, Intel Xeon).", "r²SCAN relaxation of the glass in our DFT code, with no result: 1,463 s on 16 vCPUs (AMD EPYC).", "melt and quench of the insulator on the channel with PET-MAD, 10 runs (241 atoms): 596 to 1,929 s each on 16 vCPUs (AMD EPYC, Intel Xeon).", "r²SCAN relaxation of the stack in our DFT code, 10 runs (241 atoms): 259 to 585 s each on 16 vCPUs (AMD EPYC, Intel Xeon)."]}